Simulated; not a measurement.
{"formula": "Sn3TeSe6", "space_group": "P2_1/m", "property": "plasma frequency and Fermi velocity", "method": {"name": "r²SCAN+rVV10", "program": "The DFT code and BoltzTraP2 26.3.1", "known_error": "In our tests on 28 metals, its plasma frequencies missed the measured ones by 13% in the median and were mostly too high, most of all in the magnets Fe and FeSn, at 1.7 and 2.6 times the measured."}, "caution": "Some of these results are doubtful; see the notes after them.", "structure": {"cell": {"a": 10.76, "b": 3.954, "c": 13.237, "beta": 96.89}, "sites": [["Sn", "2e", 0.0518, 0.25, 0.1604], ["Sn", "2e", 0.4437, 0.25, 0.664], ["Sn", "2e", 0.8581, 0.25, 0.4348], ["Te", "2e", 0.6657, 0.25, 0.9461], ["Se", "2e", 0.0985, 0.25, 0.4154], ["Se", "2e", 0.1533, 0.25, 0.9767], ["Se", "2e", 0.1926, 0.25, 0.7049], ["Se", "2e", 0.4993, 0.25, 0.134], ["Se", "2e", 0.6269, 0.25, 0.4782], ["Se", "2e", 0.7682, 0.25, 0.7756]], "relaxed_in": "r²SCAN+rVV10", "starting_structure": "a calculated one from the Alexandria database"}, "values": {"plasma_frequency_eV": null, "rms_fermi_velocity_1e5_m_per_s": null, "resistivity_times_mean_free_path_1e-16_ohm_m2": null}, "ground_state": {"method": "r²SCAN+rVV10", "program": "dft", "energy_above_hull_meV_per_atom": 105, "magnetic_order": "none"}, "notes_on_the_results": {"notes": ["BoltzTraP2 interpolated the bands from 744 irreducible k-points. The sums over the Fermi surface are at 300 K, without spin–orbit coupling. The plasma frequency is Drude's, unscreened. All electrons are taken to have one mean free path λ, which isn't calculated. Correlations that make electrons heavier are left out. The figures below failed a check, so they are only a guide, and aren't given as values.", "The plasma frequency is 0.18 eV at 23° from the normal to the bc plane, 0.16 along b and 0.12 at 13° from [10−1], with a root mean square of 0.16. The root-mean-square velocity is 2.22 × 10⁵ m/s. On their own k-mesh, these sums have 0.005 states per eV and atom at the Fermi level.", "The resistivity times λ is 3900 × 10⁻¹⁶ Ω m² at 15° from [101], 5400 along b and 6900 at 3° from [10−1], with a harmonic mean of 5200. A product of over 999 isn't given as a value, since it is only rough, and the k-mesh's noise can make it far too low.", "With under 0.02 states per eV and atom at the Fermi level the sums are unsure, since the k-meshes may miss or misjudge such small pockets of carriers. The valence and conduction bands overlap by next to nothing, if at all, so the number of carriers depends strongly on the temperature.", "A plasma frequency under 0.2 eV may be mostly the k-mesh's noise.", "The remaining notes are on the crystal's structure and ground state.", "The ground state's bands, in r²SCAN+rVV10, touch or overlap only slightly, and that functional can close a real gap."]}, "run_times": {"this_property": ["r²SCAN+rVV10 single point with band energies, 7 runs (20 atoms, 48 k-points): from 24 s (bands at 264 k-points) to 3.7 min (bands at 320 k-points) on 16 vCPUs, summing to 7.0 min.", "BoltzTraP2, band interpolation and Boltzmann transport, 4 runs (20 atoms): from 2 s (4 bands, 44 irreducible k-points) to 4 s (5 bands, 744 irreducible k-points) on 4 vCPUs (AMD EPYC), summing to 11 s.", "Together these used 1.9 vCPU-hours."]}}